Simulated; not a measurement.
{"material": "amorphous Si₈₀Ca₂₀ oxide", "nominal_atomic_percent": {"Ca": 7.14, "O": 64.29, "Si": 28.57}, "how_its_cells_were_made": "The learned potential PET-MAD-S 1.6 cooled 6 melts of about 98 atoms (starting temperature 3800 to 4400 K) at 83 to 96 K/ps, with its pressure corrected to DFT's, to 45% of their starting temperature, and then to 300 K in a few ps. VASP, in r²SCAN+rVV10 without spin, then relaxed each glass's atoms and volume at 0 K. Springs kept the hot anions from pairing. So fast a quench leaves more disorder than a real glass has, and the composition may really crystallise or unmix.", "cells": 6, "density": {"method": "The volume that VASP's r²SCAN+rVV10 gave after the learned potential's quench.", "known_error": "It was 4% from the measured density (root mean square) in 45 oxide glasses and dense films.", "g_per_cm3": 2.43}, "thermal_conductivity": {"method": "Calculated by the harmonic theory of Allen and Feldman, in r²SCAN+rVV10 without spin, by our plane-wave PAW DFT code. That relaxed each cell's atoms again at its volume, to 0.003 eV/Å, and found its force constants by perturbation theory, at 500 eV and Γ. They were interpolated to 4×4×4 wavevectors, with the long-ranged forces of the Born charges. A mode's diffusivity sums its couplings to the others by the heat flux, and we gave that sum's delta function a Gaussian's standard deviation of 1.4 to 1.5 meV, which is four spacings of the lower half of the modes. The modes have Bose–Einstein statistics, and the structure is frozen at every temperature. Anharmonicity, the long free paths of sound waves, any electrons' heat and a film's interfaces are left out.", "known_error": "It usually reads low, and it failed its check on films. For about 55 bulk oxide glasses at room temperature, it gave a median 0.8 of the measured value, and 0.65 to 1.1 for eight in ten. About a quarter of those were measured as diffusivities, which we multiplied by our own heat capacities. For 19 oxide and nitride films the median was 0.8 too, but that range was 0.5 to 1.6, and it predicted the changes between one laboratory's films no better than assuming none. In–Zn and In–Ga–Zn oxides read 0.45 to 0.75, and no oxide of Hf or Zr could be checked. Other temperatures are nearly unchecked, and the cold values can be much lower still, as Si₃N₄'s was at 100 K.", "numerical_tests": "In tests on three to fourteen oxide cells each, other k-points, a higher cutoff or HSE06 moved the value at 300 K by under 2%. Twice the atoms moved Al₂O₃'s by 2%, and SiO₂'s by −1 ± 8%. VASP's force constants, with our own sum, agreed within 3% in two cells.", "at_300_k_w_per_m_k": 0.84, "its_standard_error_over_the_cells": 0.03, "by_cell_at_300_k_w_per_m_k": {"1": 0.804, "2": 0.781, "3": 0.866, "4": 0.957, "5": 0.777, "6": 0.856}, "thermal_diffusivity_at_300_k_mm2_per_s": 0.472, "by_temperature_w_per_m_k": {"100 K": 0.435, "150 K": 0.594, "200 K": 0.703, "250 K": 0.781, "300 K": 0.84, "400 K": 0.923, "500 K": 0.975, "600 K": 1.01}}, "minimum_thermal_conductivity": {"method": "Cahill and Pohl's formula, for comparison, with the speeds of sound from Voigt's averages of VASP's r²SCAN+rVV10 elastic constants. For those a learned potential proposed how the ions follow a strain.", "known_error": "For about 75 oxides and nitrides, the value at 300 K was a median 1.0 times the measured one, and 0.7 to 1.6 for eight in ten. Such cells' Young's moduli average about a fifth under the measured ones, so the speeds are probably a tenth low.", "longitudinal_and_transverse_speeds_km_per_s": [5.4, 3.21], "at_300_k_w_per_m_k": 0.98, "at_high_temperature_w_per_m_k": 1.1}, "thermodynamics": {"method": "Our harmonic sums over the same r²SCAN+rVV10 modes of our DFT code, at constant volume.", "known_error": "They weren't checked against measurements. They leave out anharmonicity, expansion, the glass transition and the configurational entropy.", "heat_capacity_j_per_g_k": {"100 K": 0.277, "150 K": 0.426, "200 K": 0.548, "250 K": 0.649, "300 K": 0.732, "400 K": 0.858, "500 K": 0.943, "600 K": 1.0}, "vibrational_entropy_at_300_k_j_per_k_and_mole_of_atoms": 15.4, "zero_point_energy_mev_per_atom": 97.6}, "vibrations": {"method": "Our sums over the same harmonic r²SCAN+rVV10 modes and Allen–Feldman diffusivities of our DFT code, with the cells pooled. A participation ratio is 1 where all atoms share a mode's energy equally.", "known_error": "They weren't checked against measurements. In four cells of various glasses, VASP's wavenumbers agreed within about 5 cm⁻¹ (root mean square). So small a cell describes the lowest band poorly, and overstates a localised mode's participation ratio.", "columns": ["per cent of the modes", "their mean diffusivity in mm²/s", "per cent of the conductivity at 300 K", "their mean participation ratio at Γ", "per cent of the infrared intensity at Γ, by the Born charges of every cell"], "by_wavenumber_per_cm": {"0 to 100": [6.9, 0.868, 20.4, 0.43, 0.3], "100 to 200": [12.9, 0.662, 27.9, 0.42, 1.4], "200 to 300": [13.1, 0.5, 19.9, 0.43, 3.0], "300 to 400": [12.9, 0.383, 13.4, 0.47, 4.9], "400 to 500": [12.2, 0.315, 9.1, 0.45, 11.3], "500 to 600": [5.4, 0.214, 2.4, 0.37, 2.9], "600 to 700": [4.7, 0.289, 2.2, 0.33, 2.6], "700 to 800": [6.1, 0.259, 2.0, 0.29, 4.9], "800 to 900": [4.8, 0.131, 0.7, 0.19, 5.6], "900 to 1000": [5.0, 0.093, 0.3, 0.12, 17.8], "1000 to 1100": [9.0, 0.209, 1.1, 0.22, 32.7], "1100 to 1200": [5.6, 0.277, 0.7, 0.17, 10.5], "1200 to 1300": [1.3, 0.178, 0.1, 0.06, 1.9]}}, "dielectric_response": {"method": "Perturbation theory in r²SCAN+rVV10 by our DFT code, on a shifted 2×2×2 mesh, with the ions' part from the harmonic modes at Γ. One soft mode can dominate that part in a cell, so these are medians over every cell.", "known_error": "These weren't themselves checked against measurements. In 356 oxide cells both constants were a median 2% above those of a method in VASP, whose static constant erred by about 25% against measured oxides. That one was 1.6 to 1.8 times too high for five of nine films with much La or Zr, and only 0.4 to 0.6 of the four highest measured constants, those of Nb₂O₅, SrTa₂O₆, LaLuO₃ and a bismuth borate.", "electronic_dielectric_constant": 2.33, "static_dielectric_constant": 5.47, "mean_born_charges_e": {"Ca": 2.31, "O": -1.65, "Si": 3.14}}, "run_times": ["r²SCAN+rVV10 relaxation, perturbation theory with a field and Allen–Feldman sums in our DFT code, 6 runs (98 to 101 atoms): 353 to 447 s each on 16 vCPUs (AMD EPYC)."]}